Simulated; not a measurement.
{"formula": "CaNb3O6", "space_group": "Immm", "property": "magnetic ground state among collinear orders", "method": {"name": "r²SCAN", "program": "dft", "known_error": "On insulators without a U in our tests, it told rightly whether a magnet has a net moment or is an antiferromagnet in 124 of 135, missed measured ordered moments by 0.4 μB on average, and gave an order to 9 of 22 that really have none."}, "notes": ["The moments are spins alone, and a site's is that within a sphere whose radius is about 0.4 of its atom's shortest bond.", "A label such as Nb2 counts that element's sites, in the structure's order."], "caution": "Some of these results are doubtful; see the notes after them.", "values": {"magnetic_order": "antiferromagnetic", "kind_of_order_is_decided_in_this_method": true, "net_moment_μB_per_formula_unit": 0.0, "site_moments_μB": {"Nb2": [0.18, -0.18]}, "list_of_orders": [{"order": "the ground state's order (spins opposed in half of the Nb2–Nb2 pairs at 3.42 Å, all at 3.90 Å and none at 4.59 Å)", "energy_meV_per_magnetic_atom": -8.6}, {"order": "parallel spins", "energy_meV_per_magnetic_atom": 0}, {"order": "spins opposed in all of the Nb2–Nb2 pairs at 3.42 Å, none at 3.90 Å and none at 4.59 Å", "energy_meV_per_magnetic_atom": 0.1}, {"order": "spins opposed in none of the Nb2–Nb2 pairs at 3.42 Å, none at 3.90 Å and all at 4.59 Å", "energy_meV_per_magnetic_atom": 1.9}]}, "structure": {"cell": {"a": 6.708, "b": 7.074, "c": 10.276}, "sites": [["Ca", "4e", 0.2474, 0, 0], ["Nb", "4f", 0.3071, 0.5, 0], ["Nb", "8l", 0, 0.2242, 0.2767], ["O", "4i", 0, 0, 0.158], ["O", "4j", 0.5, 0, 0.1594], ["O", "16o", 0.2288, 0.3025, 0.1342]], "relaxed_in": "r²SCAN", "starting_structure": "a calculated one from the Open Quantum Materials Database"}, "ground_state": {"method": "r²SCAN", "program": "dft", "energy_above_hull_meV_per_atom": 12}, "notes_on_the_results": {"notes": ["By their coarse meshes of k-points, the list's energies can be several meV off.", "Spins are parallel out to 3.17 Å, and opposed in half of the Nb2–Nb2 pairs at 3.42 Å and in all at 3.90 Å. The spins form (110) layers 2.2 to 2.7 Å apart, two up and two down. The pairs that O bridges at over 140° are Nb–O–Nb at 3.90 Å (143°), all opposed.", "This is the lowest state found from 11 collinear starts. The list's distances and energies, per magnetic atom, are from rougher runs with fewer k-points, on the structure relaxed from parallel spins. With the two compared states relaxed and with the full k-points, this state lies 9.3 meV per magnetic atom below parallel spins. The list leaves out further states, from +3.4 up. The atoms that count as magnetic here are 2/3 of the Nb.", "In r²SCAN, a gap as narrow as this crystal's is often half the real one, or less."]}}